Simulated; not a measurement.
{"material": "amorphous SiO₂/largely crystalline HfO₂ with an oxide layer of Tb", "family": "dipole layers between amorphous silica and largely crystalline hafnia", "design": {"dopant": "Tb", "codopant": null, "share": 50}, "added_cations_1e14_per_cm2": {"Tb": 7.26}, "method": "Learned potentials made this structure. NEP89 quenched the two films, and PET-MAD relaxed them, and then, with every mass set to 25 u, melted the middle of the stack at 5000 K, held it at 3200 K for 4.5 ps, cooled it to 1400 K in 9 ps and then to 100 K, and relaxed it. r²SCAN in our DFT code at 500 eV (PAW, Γ point, dipole correction) then relaxed it for up to 12 steps, towards 0.12 eV/Å. Atoms tagged 0 stayed where the potentials put them, and those tagged 2 moved as one body. The undoped stacks' and crystalline oxides' values were calculated beforehand in our DFT code, with the same PAW files. A threshold shift is the vacuum step of a blank, which is the same stack with a layer of HfO₂, less this stack's. The learned potential is poor for open 4f shells, so it melted Y in place of Tb, and only the DFT relaxation tells the two apart. There Tb is trivalent, with its 4f electrons held in the core, so their levels are left out of the gap.", "check_against_measurements": "This method missed its check: for six elements, differences between mean shifts were 0.32 V off, where 0.25 was allowed and predicting no change gives 0.44. That supports a large change's direction, and not its size. The other quantities are unchecked. No measured shift was compared for Tb.", "limits": "There is no silicon channel, gate metal or fixed charge, and the layer was put at the interface by hand. The potentials have no explicit long-range electrostatics. PET-MAD's energies favour large dipoles more than r²SCAN's do, so it probably exaggerates differences between layers. The slab's free faces can set its gap. The melt's height is fixed by an assumed volume for each oxide, which the added thickness mostly repeats.", "note": "This is one small glass. Its step scatters from glass to glass by 0.6 to 1.2 V, depending on the layer, so only the mean of many is a prediction. A state's shares are as our DFT code divides it among the atoms, and another division would give other shares.", "caution": "Some of these results are doubtful; see the notes after them.", "zero_of_the_shifts": "The blank only adds HfO₂ to HfO₂, which should shift nothing, yet its vacuum step lies 0.26 ± 0.05 V from that of the stack with no layer, for an unknown cause. So the zero of these shifts is unsure by about that much, and those from the blank were mostly more negative than the measured ones.", "threshold_shift_of_all_cells_V": {"mean": -0.387, "standard_error": 0.08, "cells": 128, "mean_from_the_stack_with_no_layer": -0.123}, "r2SCAN": {"vacuum_step_hafnia_less_silica_eV": -0.719, "slab_gap_eV": 4.308, "highest_filled_state_shares": {"Si": 0.0, "O": 0.96, "Hf": 0.04, "Tb": 0.0}, "lowest_empty_state_shares": {"Si": 0.09, "O": 0.62, "Hf": 0.06, "Tb": 0.23}, "threshold_shift_V": -1.683, "largest_force_left_eV_per_angstrom": 0.317, "dopants": {"Tb": {"effective_coordination_number": 5.32, "oxygen_bond_angstrom": 2.265, "share_of_its_oxygens_on_Si": 0.36, "share_of_its_oxygens_on_Hf": 0.7}}, "Si_O_Si_bridges": 42, "oxygens_on_one_Si": 12, "O_O_bonds": 0}, "structure_from_the_learned_potentials": {"cell_angstrom": [10.5, 10.5, 29.0], "elements": "Si O O O O O Si Si Si O O Si O O O O Si O Si O O Si Si O O O Si O O Si O O Si Si O Si O Si O O Si Si Si O O O O O Si O O O O O O O O O Si O O O Si O Si O Si O O O Si O Hf Hf Hf O O O O O O O O O O O O Hf Hf Hf O O Hf Hf Hf O Hf Hf O Hf Hf O O O O O Hf O O O Hf Hf O Hf O O O Hf O Hf O O O O O O O O Hf O O O O O O Hf Hf Hf O Hf O O O O O O O O O Tb Tb O Tb O Tb O Tb Tb O O O Tb O Tb", "tags": "11100010111010010101100000010100011110001100100101010010101101101001010122221122211221111112112221212121112211112111221221111222221221212221112211111111111111111111", "positions_angstrom": [[10.103, 5.566, 11.09], [9.213, 5.27, 9.763], [6.441, 0.503, 13.551], [1.648, 9.165, 5.555], [3.771, 7.743, 5.177], [7.476, 1.032, 5.818], [5.42, 0.829, 14.798], [8.667, 5.42, 8.231], [0.62, 3.096, 12.738], [8.506, 0.823, 12.176], [9.358, 6.711, 11.947], [5.131, 8.196, 5.964], [0.74, 10.017, 17.957], [7.151, 5.95, 8.111], [3.136, 3.356, 7.12], [10.153, 4.156, 11.92], [9.757, 3.975, 6.209], [9.986, 1.238, 16.42], [4.71, 3.02, 7.092], [4.112, 0.46, 9.547], [4.113, 2.812, 10.986], [0.182, 9.459, 6.171], [2.316, 7.725, 5.873], [6.136, 0.165, 7.84], [9.752, 8.157, 5.834], [8.655, 4.036, 7.397], [6.038, 0.501, 6.28], [4.253, 10.274, 14.351], [9.465, 2.635, 5.404], [2.94, 3.921, 10.882], [4.958, 1.707, 6.154], [1.26, 6.576, 5.454], [10.224, 6.617, 6.019], [8.034, 0.908, 13.732], [8.196, 2.337, 14.387], [4.862, 1.89, 9.932], [0.17, 7.718, 14.106], [5.891, 5.716, 7.122], [1.317, 1.88, 8.422], [0.708, 3.971, 6.926], [5.688, 10.325, 9.385], [6.706, 6.979, 14.258], [0.189, 0.71, 8.581], [9.818, 6.382, 7.59], [10.008, 9.298, 12.223], [0.458, 9.828, 7.747], [9.933, 0.17, 5.455], [6.258, 1.135, 10.299], [9.016, 1.282, 6.171], [2.334, 8.602, 15.566], [6.062, 6.858, 5.948], [10.328, 0.386, 10.12], [9.345, 1.273, 7.792], [4.539, 5.926, 8.014], [3.344, 7.576, 9.822], [2.402, 7.455, 7.483], [1.107, 6.234, 10.86], [9.585, 5.311, 5.28], [9.966, 0.355, 11.697], [6.939, 5.484, 14.748], [4.741, 8.423, 7.535], [5.248, 2.401, 15.142], [2.656, 6.746, 11.044], [5.104, 2.772, 8.637], [9.511, 7.922, 13.011], [5.697, 9.625, 5.458], [1.774, 3.389, 7.991], [2.129, 4.032, 9.453], [5.662, 4.224, 6.522], [5.536, 7.337, 13.216], [3.788, 7.325, 8.29], [5.814, 9.03, 10.296], [4.313, 4.538, 23.383], [7.813, 9.791, 23.401], [6.063, 1.874, 22.286], [7.813, 0.759, 22.009], [0.964, 7.183, 18.144], [9.576, 9.91, 19.868], [6.064, 8.496, 23.77], [4.314, 3.285, 21.798], [7.817, 8.54, 21.816], [6.089, 4.708, 20.048], [8.672, 10.227, 14.721], [6.061, 5.686, 23.816], [6.06, 0.44, 23.822], [2.633, 2.259, 20.142], [4.483, 2.273, 18.083], [2.641, 6.063, 18.184], [7.848, 3.568, 19.635], [0.486, 2.972, 16.299], [6.07, 2.132, 20.102], [4.313, 0.758, 22.001], [7.86, 8.758, 19.72], [0.928, 3.685, 19.705], [4.312, 9.793, 23.398], [0.812, 0.759, 22.002], [0.813, 4.54, 23.389], [6.053, 0.879, 18.411], [4.315, 8.538, 21.815], [6.016, 6.154, 18.598], [7.811, 4.538, 23.387], [7.483, 7.578, 18.05], [2.563, 0.442, 23.819], [4.343, 7.468, 18.065], [6.079, 9.931, 19.83], [6.034, 7.41, 20.193], [2.564, 7.128, 22.296], [9.559, 3.246, 23.762], [9.355, 2.12, 20.161], [7.85, 10.154, 17.982], [4.368, 3.546, 19.73], [0.818, 8.653, 19.615], [9.566, 8.499, 23.772], [7.777, 9.102, 16.219], [0.629, 2.21, 18.394], [4.314, 10.125, 18.03], [7.814, 6.014, 22.003], [9.562, 1.877, 22.29], [6.079, 0.142, 16.182], [9.564, 7.13, 22.297], [2.565, 5.687, 23.816], [7.456, 4.911, 17.924], [9.492, 7.41, 20.052], [9.641, 4.633, 19.5], [1.505, 4.396, 17.676], [2.564, 3.247, 23.754], [0.808, 3.286, 21.804], [9.564, 0.442, 23.823], [2.563, 1.876, 22.285], [7.812, 3.287, 21.801], [2.504, 9.862, 19.907], [9.563, 5.687, 23.816], [0.814, 6.011, 22.002], [7.727, 2.22, 18.043], [0.813, 8.537, 21.815], [9.545, 0.911, 18.475], [0.813, 9.793, 23.397], [6.064, 7.129, 22.295], [6.062, 3.244, 23.756], [4.219, 8.802, 19.729], [2.639, 7.375, 20.09], [4.486, 4.858, 18.027], [4.314, 6.012, 21.998], [2.563, 8.499, 23.769], [2.067, 3.522, 12.158], [2.653, 4.796, 19.857], [0.434, 1.482, 12.412], [0.685, 3.355, 14.313], [6.266, 7.888, 15.609], [3.766, 3.576, 16.269], [2.518, 0.963, 18.355], [9.584, 4.448, 16.389], [2.118, 6.877, 14.378], [8.056, 7.843, 13.794], [7.619, 3.745, 15.862], [2.883, 7.686, 12.349], [0.398, 9.663, 15.749], [9.445, 6.205, 17.835], [2.322, 2.024, 16.288], [3.545, 5.387, 11.182], [3.012, 5.74, 15.97], [4.841, 9.047, 12.265], [9.478, 8.233, 16.498], [4.34, 8.906, 16.222]]}, "structure_after_r2SCAN": {"cell_angstrom": [10.5, 10.5, 29.0], "elements": "Si O O O O O Si Si Si O O Si O O O O Si O Si O O Si Si O O O Si O O Si O O Si Si O Si O Si O O Si Si Si O O O O O Si O O O O O O O O O Si O O O Si O Si O Si O O O Si O Hf Hf Hf O O O O O O O O O O O O Hf Hf Hf O O Hf Hf Hf O Hf Hf O Hf Hf O O O O O Hf O O O Hf Hf O Hf O O O Hf O Hf O O O O O O O O Hf O O O O O O Hf Hf Hf O Hf O O O O O O O O O Tb Tb O Tb O Tb O Tb Tb O O O Tb O Tb", "tags": "11100010111010010101100000010100011110001100100101010010101101101001010122221122211221111112112221212121112211112111221221111222221221212221112211111111111111111111", "positions_angstrom": [[10.075, 5.551, 10.987], [9.066, 5.28, 9.769], [6.256, 0.849, 13.129], [1.648, 9.165, 5.555], [3.771, 7.743, 5.177], [7.476, 1.032, 5.818], [5.229, 1.171, 14.359], [8.667, 5.42, 8.231], [0.66, 2.998, 12.533], [8.414, 0.936, 11.876], [9.382, 6.561, 12.029], [5.131, 8.196, 5.964], [0.487, 10.544, 17.554], [7.151, 5.95, 8.111], [3.136, 3.356, 7.12], [10.345, 4.068, 11.583], [9.757, 3.975, 6.209], [9.785, 1.769, 15.995], [4.71, 3.02, 7.092], [4.303, 0.642, 9.954], [4.424, 3.242, 10.994], [0.182, 9.459, 6.171], [2.316, 7.725, 5.873], [6.136, 0.165, 7.84], [9.752, 8.157, 5.834], [8.655, 4.036, 7.397], [6.038, 0.501, 6.28], [4.024, 10.671, 13.897], [9.465, 2.635, 5.404], [2.95, 3.922, 10.884], [4.958, 1.707, 6.154], [1.26, 6.576, 5.454], [10.224, 6.617, 6.019], [7.848, 1.178, 13.381], [8.041, 2.643, 13.934], [5.082, 2.116, 10.066], [-0.215, 7.883, 14.108], [5.891, 5.716, 7.122], [1.317, 1.88, 8.422], [0.708, 3.971, 6.926], [5.869, 10.515, 9.449], [6.265, 7.227, 13.99], [0.189, 0.71, 8.581], [9.818, 6.382, 7.59], [9.757, 9.256, 12.06], [0.458, 9.828, 7.747], [9.933, 0.17, 5.455], [6.53, 1.384, 10.154], [9.016, 1.282, 6.171], [2.067, 9.061, 15.118], [6.062, 6.858, 5.948], [10.416, 0.386, 10.119], [9.345, 1.273, 7.792], [4.539, 5.926, 8.014], [3.4, 7.505, 9.839], [2.402, 7.455, 7.483], [0.925, 6.366, 10.514], [9.585, 5.311, 5.28], [9.862, 0.327, 11.634], [6.313, 5.702, 14.468], [4.741, 8.423, 7.535], [5.116, 2.74, 14.702], [2.416, 6.82, 10.956], [5.104, 2.772, 8.637], [9.239, 7.924, 12.903], [5.697, 9.625, 5.458], [1.774, 3.389, 7.991], [2.231, 4.085, 9.408], [5.662, 4.224, 6.522], [5.059, 7.693, 13.031], [3.788, 7.325, 8.29], [5.94, 9.183, 10.284], [4.06, 4.989, 22.971], [7.56, 10.241, 22.989], [5.809, 2.324, 21.874], [7.56, 1.209, 21.596], [0.785, 7.78, 17.714], [9.334, 10.378, 19.453], [5.811, 8.947, 23.358], [4.06, 3.736, 21.386], [7.563, 8.991, 21.403], [5.838, 5.142, 19.646], [8.398, 10.492, 14.417], [5.807, 6.136, 23.403], [5.806, 0.89, 23.41], [2.392, 2.696, 19.729], [4.323, 2.73, 17.659], [2.356, 6.522, 17.865], [7.571, 4.01, 19.229], [0.28, 3.507, 15.965], [5.831, 2.555, 19.699], [4.06, 1.208, 21.589], [7.636, 9.19, 19.324], [0.605, 4.151, 19.338], [4.059, 10.243, 22.986], [0.559, 1.21, 21.589], [0.559, 4.99, 22.976], [5.816, 1.301, 18.025], [4.062, 8.988, 21.402], [5.782, 6.579, 18.187], [7.558, 4.988, 22.974], [7.217, 8.023, 17.665], [2.309, 0.893, 23.407], [4.087, 7.9, 17.676], [5.828, 10.358, 19.434], [5.786, 7.835, 19.783], [2.311, 7.579, 21.883], [9.306, 3.697, 23.349], [9.116, 2.566, 19.737], [7.603, 10.607, 17.61], [4.119, 3.977, 19.322], [0.566, 9.15, 19.209], [9.312, 8.949, 23.359], [7.478, 9.403, 15.964], [0.389, 2.714, 17.99], [4.078, 10.564, 17.62], [7.56, 6.464, 21.591], [9.309, 2.327, 21.878], [5.838, 0.467, 15.75], [9.311, 7.58, 21.884], [2.311, 6.137, 23.404], [7.232, 5.328, 17.516], [9.266, 7.867, 19.643], [9.31, 5.096, 19.212], [0.828, 5.139, 17.433], [2.311, 3.697, 23.341], [0.555, 3.737, 21.392], [9.31, 0.892, 23.41], [2.31, 2.326, 21.872], [7.559, 3.737, 21.389], [2.267, 10.301, 19.492], [9.309, 6.137, 23.404], [0.561, 6.462, 21.59], [7.482, 2.655, 17.606], [0.56, 8.987, 21.402], [9.308, 1.377, 18.048], [0.559, 10.244, 22.985], [5.81, 7.579, 21.882], [5.808, 3.695, 23.343], [3.982, 9.235, 19.321], [2.399, 7.798, 19.702], [4.212, 5.307, 17.673], [4.061, 6.462, 21.585], [2.31, 8.949, 23.356], [2.116, 2.956, 11.834], [2.382, 5.194, 19.446], [0.285, 1.371, 12.542], [0.726, 3.645, 13.976], [5.982, 8.173, 15.337], [3.763, 4.077, 15.809], [2.296, 1.437, 17.937], [9.308, 4.911, 15.792], [1.811, 7.219, 14.127], [7.697, 7.892, 13.45], [7.389, 4.025, 15.452], [2.459, 7.97, 12.092], [0.093, 10.073, 15.377], [9.339, 6.552, 17.433], [2.175, 2.737, 16.04], [3.077, 5.42, 11.506], [2.699, 6.109, 15.718], [4.413, 9.363, 11.914], [9.225, 8.685, 16.276], [4.075, 9.294, 15.827]]}, "notes_on_the_results": {"known_limit": "Where our DFT code holds a lanthanide's 4f shell in the core, it uses pslibrary's PAW files with an added f projector. That projector was set by agreement with VASP, so a repeat in VASP isn't wholly independent. "}, "run_times": ["melt and quench of 2 cells with the learned potential PET-MAD, 64 runs (164 atoms): 2,140 to 5,360 s each on 4 vCPUs (AMD EPYC, Intel Xeon).", "r²SCAN relaxation in our DFT code, 128 runs (164 atoms): 125 to 1,209 s each on 16 vCPUs (AMD EPYC, Intel Xeon).", "HSE06 single point in our DFT code, 4 runs (164 atoms): 485 to 1,834 s each on 16 vCPUs (AMD EPYC, Intel Xeon)."]}